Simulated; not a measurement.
{"formula": "Zn(N3)2", "space_group": "P2_1/c", "property": "Seebeck coefficient against doping and temperature", "of": {"carriers": "electrons"}, "method": {"name": "Boltzmann equation at a constant relaxation time, on HSE06's bands with spin–orbit coupling, as our own script fitted them to its levels and r²SCAN's", "program": "The DFT code and BoltzTraP2 26.3.1", "known_error": "In our only tests with gaps over 1 eV in r²SCAN, on three oxides and TiCoSb, whose gaps reach 2.2 eV, it fell short of all 14 measured coefficients, typically by a third. Our checks add no k-points between the lines that a note describes, so a value can occasionally be off by several times what they show, above all where many bands cross near an edge, as in a supercell."}, "notes": ["Each mass is that of one parabolic band with as many electrons and the same conductivity or Seebeck coefficient.", "While one sign of carrier conducts, the coefficient depends on how the relaxation time changes with energy, and not on its length. The second set of values has scattering in proportion to the density of states, which in doped crystals missed measurements by more, nearly always falling short, and sometimes had the wrong sign.", "The highest power factor is sought among the dopings of 10¹⁷ to 10²¹ per cm³ that give the coefficient the carriers' own sign, and leave the Fermi level within 0.5 eV of the gap.", "Doping only moves the Fermi level in the static crystal's bands, which is crude at 10²¹ per cm³. Phonon drag and polarons are left out, and whether the crystal can be so doped or so heated isn't calculated.", "The remaining notes are on the crystal's structure and ground state.", "r²SCAN makes azides too stable beside N₂. So an azide can seem stable though the real one would release energy by giving off N₂.", "The gap in r²SCAN+rVV10 is typically 20 to 30% too narrow, by our tests."], "caution": "Some of these results are doubtful; see the notes after them.", "structure": {"cell": {"a": 3.433, "b": 16.053, "c": 7.275, "beta": 111.31}, "sites": [["Zn", "4e", 0.0558, 0.0847, 0.1026], ["N", "4e", 0.1604, 0.5378, 0.6741], ["N", "4e", 0.1965, 0.74, 0.6392], ["N", "4e", 0.2962, 0.7016, 0.2324], ["N", "4e", 0.3633, 0.0961, 0.5355], ["N", "4e", 0.3938, 0.6386, 0.3318], ["N", "4e", 0.4065, 0.5677, 0.8233]], "relaxed_in": "r²SCAN+rVV10", "starting_structure": "a calculated one from the Materials Project"}, "values": {"net_doping_per_cm3": [1e+18, 1e+19, 1e+20, 1e+21], "seebeck_coefficient_microvolt_per_K": {"300 K": [-719, -521, -322, -118], "600 K": [-757, -558, -359, -155], "900 K": [-780, -581, -382, -180]}, "seebeck_coefficient_with_scattering_by_density_of_states_microvolt_per_K": {"300 K": [-743, -544, -346, -148], "600 K": [-782, -583, -384, -177], "900 K": [-793, -594, -395, -188]}, "seebeck_coefficient_by_axis_microvolt_per_K": {"best conducting": {"300 K": [-724, -526, -327, -123], "600 K": [-760, -562, -363, -158], "900 K": [-782, -583, -384, -181]}, "second": {"300 K": [-685, -486, -285, -61], "600 K": [-709, -510, -310, -101], "900 K": [-740, -541, -342, -145]}, "third": {"300 K": [null, null, null, null], "600 K": [null, null, null, null], "900 K": [null, null, null, null]}}, "conductivity_over_relaxation_time_1e18_per_ohm_m_s": {"300 K": [0.0053, 0.053, 0.53, 5.1], "600 K": [0.0049, 0.049, 0.49, 4.7], "900 K": [0.0045, 0.045, 0.45, 4.3]}, "conductivity_over_relaxation_time_by_axis_1e18_per_ohm_m_s": {"best conducting": {"300 K": [0.014, 0.14, 1.4, 14], "600 K": [0.013, 0.13, 1.3, 13], "900 K": [0.012, 0.12, 1.2, 12]}, "second": {"300 K": [0.0017, 0.017, 0.17, 1.2], "600 K": [0.0011, 0.011, 0.11, 0.82], "900 K": [0.00082, 0.0082, 0.08, 0.66]}, "third": {"300 K": [null, null, null, null], "600 K": [null, null, null, null], "900 K": [null, null, null, null]}}, "fermi_level_above_the_conduction_band_bottom_eV": {"300 K": [-0.17, -0.11, -0.04, 0.04], "600 K": [-0.37, -0.25, -0.12, 0.02], "900 K": [-0.58, -0.4, -0.22, -0.01]}, "conductivity_mass_in_electron_masses": {"300 K": [5.3, 5.3, 5.3, 5.6], "600 K": [5.8, 5.8, 5.8, 6.1], "900 K": [6.3, 6.3, 6.3, 6.6]}, "seebeck_mass_in_electron_masses": {"300 K": [5.8, 5.7, 5.6, 4.4], "600 K": [3.8, 3.8, 3.8, 3.2], "900 K": [3.1, 3.1, 3.0, 2.7]}, "highest_power_factor_over_relaxation_time_1e10_W_per_m_K2_s": {"300 K": 8.5, "600 K": 12, "900 K": 14}, "doping_at_that_power_factor_per_cm3": {"300 K": 5e+20, "600 K": 7e+20, "900 K": 9e+20}, "seebeck_coefficient_at_that_power_factor_microvolt_per_K": {"300 K": -184, "600 K": -190, "900 K": -187}, "gap_of_these_bands_eV": 4.9}, "ground_state": {"method": "r²SCAN+rVV10", "program": "dft", "energy_above_hull_meV_per_atom": 405, "magnetic_order": "none"}, "notes_on_the_results": {"notes": ["The electrons are so heavy that they may hop rather than move in bands, which the calculation assumes.", "The bands are r²SCAN's, corrected by a fit to HSE06's own levels at 37 k-points. Near the edges the fit misses a point that is left out of it by about 2 meV, on average.", "The bands have a gap of 4.90 eV, against a gap of 3.86 eV in r²SCAN with spin–orbit coupling.", "The sums count the calculated bands' states within 1.2 eV of the band edges, with BoltzTraP2's limit on the Fermi function's argument (fd._FD_XMAX) set to 60. For the second set, our script finds the mean squared velocity at each energy in bins of 0.005 meV, on up to eight randomly shifted k-meshes.", "BoltzTraP2 interpolated the bands from 450 k-points that symmetry leaves distinct, and misses further points near the edges by about 1 meV. The crystal's lattice planes lie up to 16.1 Å apart, so each k-point near a band edge was put on a line of 16 across the zone, at right angles to those planes. As a check, the sums were repeated with lines of half as many, and with a Fourier series that is smoother from one line to the next, each time with other random shifts. That changes the given tables of Seebeck coefficients and conductivities by 5% or less, with a coefficient's size taken as at least 86 μV/K and at most 500. Any that it changes by over 5%, or doesn't give, is null, as is an axis's coefficient wherever its conductivity is. So is any mass or power factor that rests on one, or itself changes by over 10%, or whose best doping isn't settled. The values along an axis are null wherever it conducts under 2% as well as the best, since the fit's errors of a few meV can exceed the bands' own dispersion along it.", "The values without an axis are for grains of all orientations side by side. In so low a symmetry the axes are the conductivity's principal ones, which are found anew at each doping and temperature. It can conduct under 5% as well along the third as it does at best, so the coefficient there is of little use."]}, "run_times": {"this_property": ["r²SCAN single point, 2 runs (28 atoms): 15 s (28 k-points) and 26 s (120 k-points) on 4 vCPUs (Intel Xeon).", "r²SCAN single point with band energies (28 atoms, 28 k-points, bands at 75 k-points): 17 s on 16 vCPUs (Intel Xeon).", "r²SCAN single point with band energies, 2 runs (28 atoms, 28 k-points): 17 s (bands at 36 k-points) and 17 s (bands at 10 k-points) on 4 vCPUs (Intel Xeon 6975P-C).", "r²SCAN+SOC single point with band energies, 9 runs (28 atoms, 28 k-points): from 16 s (bands at 13 k-points) to 2.3 min (bands at 74 k-points) on 16 vCPUs, summing to 10 min.", "Gaussian-process model of a hybrid's correction to the bands, 3 runs: 2 s each on 4 vCPUs (AMD EPYC), summing to 6 s.", "HSE06+SOC single point with band energies, 3 runs (28 atoms, 12 k-points, light settings): from 1.8 min (bands at 9 k-points) to 2.8 min (bands at 12 k-points) on 32 vCPUs (AMD EPYC), summing to 6.4 min.", "BoltzTraP2, band interpolation and Boltzmann transport, 3 runs (28 atoms, 20 bands): from 21 s (250 irreducible k-points) to 45 s (450 irreducible k-points) on 4 vCPUs (AMD EPYC), summing to 1.8 min.", "Together these used 6.5 vCPU-hours."]}}